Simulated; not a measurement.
{"property": "XPS core-level shifts at a defect", "host": "zinc-blende GaAs", "formula": "GaAs", "space_group": "F-43m", "defect": "Zn on a site of Ga next to a vacancy of As", "symbol": "Zn_Ga–v_As(0)", "charge": 0, "series": ["Core-level shifts of Zn in zinc-blende GaAs", "Core-level shifts of the host's atoms around a guest on a site of Ga next to a vacancy of As in zinc-blende GaAs"], "method": "Every value is calculated by DFT, and not measured, in the plane-wave PAW program VASP 6.6.1. The cell has 216 sites, on a lattice from r²SCAN in our DFT code, with one mean-value k-point, a cutoff of 410 eV, a finer grid for the density than usual and the PAW files As_GW, Ga_GW and Zn. The Ga that gets a hole has Ga_d_GW instead, whose d shell is in the valence, both with the hole and without, but not in the relaxation or the table of atoms. The start is the lowest state of this charge in an earlier search of many sites, shapes and spins, in r²SCAN and HSE06. Its relaxation is in the meta-GGA r²SCAN, as a closed shell. That state's bonds, charges and core levels are used to choose at most three atoms, within 5.5 Å of the defect. On that structure, r²SCAN, the screened hybrid HSE06 and the GGA PBEsol give each one's binding energy as the difference of two total energies (ΔSCF), without and with a whole core hole. Its electron leaves the cell, the valence electrons relax, and the atoms and the other core electrons are held. The hole has no spin, and there is no spin–orbit coupling. Such an energy holds a constant of the PAW file, so only its shift is given, from a reference in the same supercell. Our own code aligns each cell with the perfect one by its far atoms' core levels, and takes out the potential of a charged defect's images, as Kumagai and Oba's point charges (Phys. Rev. B 89, 195205) in the crystal's calculated static permittivity. Bader charges are from critic2, with the smooth valence density summed in the whole density's basins, so they can differ from all-electron ones. The warm-ups start from neutral atoms' density, which in a charged cell draws a harmless warning from VASP's mixer (BRMIX).", "definitions": "A positive shift is to a higher binding energy. It's that between two peaks of one sample, with one Fermi level, in the limit of few defects. A defect that moves the Fermi level also moves all the peaks together, which isn't counted. A charged defect's own potential is counted, with no screening by free carriers or by a nearby defect of the other sign. The initial-state part is from the Kohn–Sham core level in the ground state, and the screening part is the rest, which is negative where the electrons screen the hole better than at the reference. The final state is the one that an SCF with a closed shell reached, and there are no satellites, widths or intensities. Few atoms lie beside a dilute defect, so a shift doesn't show that its peak could be seen. A small v is a vacancy.", "lab_check": "This method missed its lab check, whose mark was a mean miss of 25%. On 36 shifts of a host's atom with one or two known bonds changed, r²SCAN's mean miss was 0.63 eV, or 56% of the measured shifts' mean size (59% in HSE06 and 52% in PBEsol). Of the 34 that were measured at 0.3 eV or more, it gave 33 the right sign and 1 almost no shift, but it gave the smaller shift of Si–H in silicon the wrong sign. All are lines of O, C, Si, Ge or As, so no metal's line was checked, and none was measured at a lone defect in a bulk crystal. They are of the same bond at a surface, at an interface or in a film, where its strain, screening and charge differ. Our shift was too large in 13 of the 14 where our defect was charged (mostly O–H), and too small in 15 of the 22 where it was neutral. On 6 shifts between two forms of a guest, mostly in heavily doped or implanted samples, r²SCAN's mean miss was 2.55 eV (89%), with every sign right. Most of that miss is from two shifts in SiO₂ between forms of opposite charge, which it made about 2.5 times too large.", "known_error": "In our tests in r²SCAN, a cell about twice as large moved 35 shifts at 16 charged defects by a mean 0.02 eV (1.5% of their mean size) and at most 0.08, and 12 shifts at 6 neutral ones by a mean 0.04 eV (6%) and at most 0.15, at a deep defect in silicon. A cutoff of 600 eV with harder PAW files for the light elements moved 20 shifts by a mean 0.01 eV (0.7%). Like atoms' core levels in the perfect cells differ by up to 0.04 eV, and mostly by under 0.01, so a shift of under 0.1 eV means little. Searching 61 defects again, with three times the random moves, found a lower state at 7 of their 183 stable charges (4%).", "notes": ["Any electrons in the empty site are counted in its neighbours' Bader charges, and can be shared out unevenly among like atoms, so only their sum is reliable.", "With one k-point, atoms that should be alike beside a deep defect in silicon can differ in their places and shifts, and the most shifted of them is the one given. This host's narrow gap probably gives it the same error.", "This PAW file for As freezes the shallow 3d shell that holds the hole, which can put its shifts off, above all beside O or F. "], "lines": [{"line": "Zn 2p", "atom": "Zn1", "which": "the defect's own Zn", "neighbours_in_r²SCAN": "3 As at 2.38 Å", "Bader_charge_in_r²SCAN_e": 0.53, "against": "the line of Zn_Ga(-1) in the same crystal", "shift_eV": {"r²SCAN": 0.78, "HSE06": 0.81, "PBEsol": 0.68}, "agreement_between_methods": "The three methods agree on the sign. They span 0.13 eV, or 17% of their mean size.", "parts_in_r²SCAN_eV": {"initial_state": 0.64, "screening": 0.14}, "alignment_and_images_included_in_r²SCAN_eV": 0.12, "reference_sites_in_r²SCAN": [{"neighbours": "4 As at 2.44 Å", "Bader_charge_e": 0.55}]}, {"line": "As 3d", "atom": "As4", "which": "the As whose bonds the defect changes most, or one of several such, which is on or near a site of its own, 2.4 Å from the nearest part of the defect", "neighbours_in_r²SCAN": "1 Zn at 2.38 Å and 3 Ga at 2.43 to 2.45 Å", "Bader_charge_in_r²SCAN_e": -0.69, "against": "the line of As in the perfect crystal", "shift_eV": {"r²SCAN": -0.23, "HSE06": -0.24, "PBEsol": -0.21}, "agreement_between_methods": "The three methods agree on the sign. They span 0.03 eV, or 13% of their mean size.", "parts_in_r²SCAN_eV": {"initial_state": -0.26, "screening": 0.03}, "alignment_and_images_included_in_r²SCAN_eV": -0.07, "reference_sites_in_r²SCAN": [{"neighbours": "4 Ga at 2.45 Å", "Bader_charge_e": -0.67}]}, {"line": "Ga 2p", "atom": "Ga3", "which": "the Ga whose bonds the defect changes most, or one of several such, which is on or near a site of its own, 2.0 Å from the nearest part of the defect", "neighbours_in_r²SCAN": "3 As at 2.50 to 2.62 Å and 1 Ga at 2.98 Å", "Bader_charge_in_r²SCAN_e": 0.44, "against": "the line of Ga in the perfect crystal", "shift_eV": {"r²SCAN": -0.17, "HSE06": -0.11, "PBEsol": -0.17}, "agreement_between_methods": "The three methods agree on the sign. They span 0.06 eV, or 40% of their mean size.", "parts_in_r²SCAN_eV": {"initial_state": -0.04, "screening": -0.13}, "alignment_and_images_included_in_r²SCAN_eV": -0.07, "reference_sites_in_r²SCAN": [{"neighbours": "4 As at 2.45 Å", "Bader_charge_e": 0.67}]}], "structure_in_r²SCAN": {"shape": "One Zn lies 0.38 Å from a 4-fold site of Ga, with 3 As at 2.38 Å. A 4-fold site of As is empty, 2.83 Å from the Zn.", "largest_force_eV_per_Å": 0.02, "triplet_above_the_closed_shell_at_this_structure_and_k_point_eV": 1.4, "references": {"Zn_Ga(-1)": "One Zn lies on a 4-fold site of Ga, with 4 As at 2.44 Å."}, "primitive_cell_Å": ["2.8340 -2.8341 0.0000", "-2.8340 0.0000 -2.8340", "2.8340 2.8341 0.0000"], "supercell_matrix": [[3, 6, 3], [3, 0, 3], [3, 0, -3]], "nearest_image_Å": 17}, "run_times": ["r²SCAN relaxation in VASP, with core levels and a triplet's single point, 2 runs (215 to 216 atoms): 802 to 1,649 s each on 16 vCPUs (AMD EPYC).", "r²SCAN relaxation of the perfect cell in VASP, with core levels (216 atoms): 655 s on 16 vCPUs (AMD EPYC).", "r²SCAN single point in VASP, and its Bader charges in critic2, 3 runs (215 to 216 atoms): 970 to 1,107 s each on 16 vCPUs (AMD EPYC).", "r²SCAN single points without a core hole and with each, in VASP, from a semilocal warm-up, 5 runs (215 to 216 atoms): 730 to 1,392 s each on 16 vCPUs (AMD EPYC, Intel Xeon).", "HSE06 single point without a core hole, in VASP, from a semilocal warm-up, 5 runs (215 to 216 atoms): 1,531 to 3,026 s each on 16 vCPUs (AMD EPYC, Intel Xeon).", "HSE06 single point with a core hole, in VASP, from a semilocal warm-up, 6 runs (215 to 216 atoms): 1,511 to 2,286 s each on 16 vCPUs (AMD EPYC, Intel Xeon).", "PBEsol single points without a core hole and with each, in VASP, from a semilocal warm-up, 5 runs (215 to 216 atoms): 381 to 851 s each on 16 vCPUs (AMD EPYC, Intel Xeon).", "PBEsol single point without a core hole, in VASP, from a semilocal warm-up (216 atoms): 140 s on 16 vCPUs (Intel Xeon)."]}